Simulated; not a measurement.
{"formula": "Ba3Lu4O9", "space_group": "R3", "property": "point defect", "of": {"defect": "F on O's site", "site": ["O", "9b", 0.0009, 0.5412, 0.5808]}, "method": {"name": "HSE06 supercell at one k-point, with the atoms relaxed from where r²SCAN left them after a search in PBEsol, and corrected for its size, with r²SCAN's changes of energy in a larger supercell of 176 atoms", "program": "VASP 6.6.1, with our DFT code for the band gap and the permittivities, and pydefect 0.10.1 for the correction", "known_error": "Twenty donors' levels were 0.13 eV from measured ones on average, but the eight deeper than 0.1 eV were 0.3 off and the worst 1.2; those tests had no larger supercell and no relaxation in the hybrid."}, "notes": ["Only the nearest neighbours are listed, so longer bonds may be left out. An element's sites are numbered in the order in which the structure lists them.", "The remaining notes are on the crystal's structure and ground state.", "The gap in r²SCAN is typically 20 to 30% too narrow, by our tests."], "caution": "Some of these results are doubtful; see the notes after them.", "values": {"host_band_gap_eV": 5.09, "stable_charges": [1, 0], "transition_levels": [{"charges": "+1/0", "above_valence_band_eV": 4.63, "below_conduction_band_eV": 0.46}], "capture_of_a_carrier": {"charge_before": 0, "captures": "hole", "zero_phonon_line_eV": 4.63, "relaxation_energy_eV": 0.73, "mean_phonon_energy_meV": 42, "huang_rhys_factor": 17.5, "classical_barrier_to_nonradiative_capture_eV": 5.17, "emission_peak_if_radiative_eV": 3.9, "emission_width_at_300_K_eV": 0.51}}, "structure": {"cell": {"a": 5.999, "c": 24.866}, "sites": [["Ba", "3a", 0, 0, 0], ["Ba", "3a", 0, 0, 0.1617], ["Ba", "3a", 0, 0, 0.5829], ["Lu", "3a", 0, 0, 0.2987], ["Lu", "3a", 0, 0, 0.4233], ["Lu", "3a", 0, 0, 0.7373], ["Lu", "3a", 0, 0, 0.8623], ["O", "9b", 0.0009, 0.5412, 0.5808], ["O", "9b", 0.0137, 0.443, 0.0247], ["O", "9b", 0.1134, 0.7646, 0.4683]], "relaxed_in": "r²SCAN", "starting_structure": "a calculated one from the Materials Project"}, "ground_state": {"method": "r²SCAN", "program": "our DFT code", "energy_above_hull_meV_per_atom": 0, "magnetic_order": "none"}, "notes_on_the_results": {"notes": ["Charges from +1 to −1 were calculated, in a supercell of 64 atoms whose images lie 10.8 Å apart. There, at one mean-value k-point, away from Γ, VASP relaxed 43 defect structures with PBEsol, and then, with r²SCAN, the best at each charge that the defect held. A relaxation stops, often at its first step in the second functional, once it is predicted to gain under 4 meV more in the first or 8 meV in the second, and that gain is counted. One that runs out of steps may have up to 50 meV left. The size correction (after Kumagai and Oba) uses a static permittivity of 19 to 45 by axis. Each of three sites of O had its own search through the charges. The numbers here are for the site O1, on which the defect costs least in r²SCAN, to within 0.05 eV, at a charge of 0.", "VASP then relaxed the perfect cell and two of the defect's structures in HSE06, on the same lattice. The perfect cell's atoms moved by up to 0.03 Å, which gained 0.03 eV, and the defect's structures were given the same moves beforehand. The valence-band top is the perfect cell's highest level, moved by r²SCAN's step from its k-point to the true top. The gap of 5.09 eV is HSE06's by our DFT code on r²SCAN's structure, plus the 0.10 eV by which relaxing widened it at the cell's k-point.", "With r²SCAN, VASP also relaxed the states that are stable or nearly so in a larger supercell, of 176 atoms whose images lie 15.0 Å apart, and corrected them likewise. That changed their energies by 0.00 eV at +1 and +0.04 eV at 0. HSE06 wasn't run in that cell, and its energies at those charges are given the same changes.", "As the Fermi level rises through the gap, the defect's charge goes from +1 to 0. (+1/0) lies 4.63 eV above the valence-band top and 0.46 eV below the conduction-band bottom. No negative state was found to be stable in the gap.", "Counting from the valence-band top, the study from r²SCAN's energies, in HSE06's gap of 4.99 eV on r²SCAN's structure, has (+1/0) at 4.56 eV.", "At a charge of +1, it has 2 Lu at 2.28 Å and 3 Ba at 2.82 to 2.85 Å, where O had 2 Lu at 2.17 Å and 3 Ba at 2.75 Å. At a charge of 0, with one unpaired electron and 56% of the atoms' spin on two Ba, it has 2 Lu at 2.27 Å and 3 Ba at 2.83 to 2.88 Å, where O had 2 Lu at 2.17 Å and 3 Ba at 2.75 Å.", "The defect's own relaxation in HSE06 gained 0.01 eV at +1 and 0.03 eV at 0.", "At a charge of 0 the defect can capture a hole from the valence-band top, which frees 4.63 eV. The atoms then move, by 3.9 amu^½ Å in mass-weighted distance, and give 0.73 eV to phonons, so the emission peaks at 3.90 eV. Of that relaxation, 0.29 eV is the correction for the cell's size, mostly for the ions' polarisation beyond it. The motion and its forces are only those within the cell. By the forces that set off that motion, the phonons' mean energy is 42 meV, and so the Huang–Rhys factor is 17. That makes the band 0.41 eV wide at half its height in the cold, and 0.51 eV at 300 K. The two states' parabolas cross 5.2 eV up, which is the classical barrier to capture without light. Any error in HSE06's gap passes into these energies. Stiff modes rule the phonons' mean energy, so the Huang–Rhys factor is a lower bound. In our one test, HSE06 put the emission of C in GaN 0.6 eV too low.", "At a charge of −1 the extra electrons spread widely from each of the search's usual starting structures that settled in PBEsol, whose conduction band lies too low. So three distorted starting structures were relaxed again at a k-point where that band lies 0.06 eV higher. None gave a settled structure with those electrons localised in the gap. A DX centre isn't ruled out.", "The levels on the other sites are only for information, and are from r²SCAN's energies in the first supercell, counted from HSE06's valence-band top. On O3 it costs 0.11 eV more in mid-gap, and has (+1/−1) unsettled at 4.58 eV. On O2 it costs 0.10 eV more in mid-gap, and has (+1/−1) unsettled at 4.59 eV. So a lower state on another site may have been missed.", "HSE06 often makes so wide a gap too narrow, by a few tenths of an eV or, in the widest, by over 2 eV, so levels may lie further from one edge or both than is given, and one just inside the true gap may be missed."]}, "run_times": {"this_property": ["Our DFT code, r²SCAN single point (16 atoms, 49 k-points): 20 s on 4 vCPUs (Intel Xeon Platinum 8124M).", "Our DFT code, HSE06 single point with band energies (16 atoms, 25 k-points, bands at 5 k-points): 68 s on 16 vCPUs (AMD EPYC).", "Our DFT code, r²SCAN single point with band energies (16 atoms, 81 k-points, bands at 4 k-points): 38 s on 4 vCPUs (Intel Xeon Platinum 8175M).", "Our DFT code, r²SCAN DFPT Γ-point phonons, permittivity and Born charges with their ground state (16 atoms, 49 k-points, further k-points of its own for the field's response): 44 s on 16 vCPUs (AMD EPYC).", "pydefect, finite-size charge corrections, 55 runs: 1 to 4 s each on 4 vCPUs, summing to 2.2 min.", "Its runs, timed or not, include those on the perfect crystal, and the semilocal search for the defect's structures."]}}